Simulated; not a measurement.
{"step": "SiHI3* → SiHI2* + I*", "covered_by": "PF3*, 3 in the cell, or 2.9 a nm²", "face": "δ-Ni₂Si(100)", "about": "Part of a network of reactions for the thermal atomic layer deposition of Ni2Si on itself. The slab was cut from the crystal at rev-vdW-DF2's lattice (a = 5.016, b = 3.715, c = 7.040 Å), and is 6.9 Å thick, with its lowest 44% of atoms held and Ni outermost. In rev-vdW-DF2 it had the lowest surface energy, by only 1 to 3%, of 57 endings of 9 low-index faces that aren't polar, each in its smallest cell, at chemical potentials midway between those of the film's equilibria with its two neighbouring solids. In rev-vdW-DF2's tests of this slab with Cl, CO and an adatom, a finer k-mesh than the energies' moved an energy of adsorption by up to 0.007 eV (0.5%), a wider cell (where the site was the same) by 0.009 eV (0.7%), and more held layers by 0.07 eV (5.0%), where the percentages are of those energies' mean size. The film is taken to be this form of the crystal, though it may grow in another, or be amorphous.", "method": "Plane-wave PAW DFT in our DFT code. rev-vdW-DF2 made the structures and vibrations, from starts that learned potentials proposed, and r²SCAN+rVV10, optB88-vdW and RPBE are single points on those structures. optB88-vdW is close kin to rev-vdW-DF2, so their agreement shows little. RPBE has no dispersion, so it binds large fragments too weakly, to the slab and to each other. A star marks what is adsorbed. Energies are electronic, with no zero-point energy unless they say so. PET-MAD ran with D3 dispersion. The slab is Ni48Si24, with its lowest 32 atoms held, in a cell of 1.05 nm² by 25 Å, with a dipole correction. Its k-mesh is 2×2 shifted for structures and 3×3 for energies, which are extrapolated from a Gaussian smearing of 0.2 eV. Each energy had a search for lower electronic states. rev-vdW-DF2's also tested for a magnet, and the other methods have spin only where it found one. In a bond or a structure the slab's atoms are marked (s) and the layer's (l), and z is from the slab's highest atom under the layer alone. Atoms count as bonded within 1.22 times the sum of their covalent radii plus 0.1 Å, and hollows of different stacking aren't told apart. Wavenumbers are with the slab held still, so by the reduced mass the stretch of a bond to one of its atoms is too low, by up to about half where that atom is much the lighter. The layer is held still too, so the stretch of a heavy atom's bond to one of its light atoms can be several times too low. The layer's copies are spectators, and whatever the equation names is added to them. Every structure has that same count, which stay whole on the slab but are arranged anew, and its energy is taken against the layer alone, as its own search arranged it, which needn't be the lowest way. What is added can squeeze the spectators into the rest of a small cell, which can cost more than on a wide face at this coverage. Only a metal atom that is added, bare or in a complex, may bond to spectators, and not if one of its ligands is their like. Any other bond to one counts as another species, and so as another step. Whether such a layer would form, or last at a process's temperature, isn't tested here. Each reactant and product is at its lowest found, in a cell of its own with the whole layer. But SiHI3* was sought by landing the free molecule, so a lower form may lie behind a barrier. A path may pass through such a form, and the values still count from the given one.", "the_layer_alone_in_rev-vdW-DF2": {"copies_by_their_bonds": {"P to 1 Ni": 3}}, "search": "The learned potential PET-MAD began 18 scans and 40 guesses with the bonds half made, tried tops in 64 further arrangements of the spectators, and refined the lowest. A further search put DFT's top on the clean face among the spectators. DFT tried only the lowest few paths, and a lower one may exist. Moves between sites, of the spectators too, are taken to be faster than the step.", "known_errors": ["Against 15 barriers of small molecules on Ru, Rh, Ir and NiAl, derived from measurements (three are those of functionals that match molecular beams, one of them RPBE), the mean absolute error was 0.41 eV (46% of the mean size) in rev-vdW-DF2, 0.50 (55%) in r²SCAN+rVV10, 0.35 (39%) in optB88-vdW and 0.16 (18%) in RPBE. On average rev-vdW-DF2 put the 7 from the gas 0.56 eV (77%) too low, the 5 splittings on the surface 0.29 eV (31%) too low and the 3 recombinations 0.28 eV (22%) too high. In rev-vdW-DF2, 29 differences between them of over 0.2 eV (0.87 on average) were 58% off, and 86% had the right sign. So rev-vdW-DF2 missed our pass mark (0.2 eV and 25%, with differences under 50% off and 85% right in sign). RPBE met it. Trends between faces are barely tested. No measured case had a halogen, a precursor or a large ligand, or was on Mo or a silicide.", "That check is of clean faces. Among spectators only two values were checked, water's binding among O on Ru and CO's barrier to burning among O on Rh (with 0.44 of a layer, against the measured 0.5), and the mean absolute error was 0.18 eV (20% of the mean size) in rev-vdW-DF2, 0.33 (37%) in r²SCAN+rVV10, 0.18 (21%) in optB88-vdW and 0.27 (30%) in RPBE. These are too few for a pass.", "A lower arrangement may exist. A fragment that is no step's reactant has seldom had such a start.", "Of 161 random states and tops on covered faces, a search twice as long from another seed found one lower by over 0.1 eV for 29 (18%), by 1.12 eV at most, and only a higher one for 25. It found one for 1 of the 2 that had none.", "In 14 random cases with no spin in the narrower cells, VASP's r²SCAN+rVV10 gave the saddles' heights over their two ends within 0.008 eV of this program's on average (1.0% of their mean size), and 0.04 eV at worst."], "outcome": "The top is a saddle that was converged on DFT's forces, with a negative curvature along its mode. DFT relaxations from its two sides gave the structures before and after it. Those could stop at 0.05 eV/Å, so either may be a shelf and no true minimum.", "top_above_the_reactants_eV": {"covered": {"rev-vdW-DF2": 0.28, "r²SCAN+rVV10": 0.32, "optB88-vdW": 0.25, "RPBE": 0.25, "range": "0.07 eV, 25% of their mean size (0.07 eV without RPBE)"}, "clean": {"r²SCAN+rVV10": -0.46, "optB88-vdW": -0.32, "RPBE": -0.25}}, "top_above_the_free_molecule_eV": {"covered": {"rev-vdW-DF2": -2.06, "r²SCAN+rVV10": -2.23, "optB88-vdW": -2.12, "RPBE": 0.02, "range": "2.25 eV, 140% of their mean size (0.17 eV without RPBE)", "signs": "too near zero to tell"}, "clean": {"r²SCAN+rVV10": -3.07, "optB88-vdW": -2.65, "RPBE": -1.34}}, "top_above_the_products_eV": {"covered": {"rev-vdW-DF2": 1.23, "r²SCAN+rVV10": 1.33, "optB88-vdW": 1.2, "RPBE": 1.17, "range": "0.16 eV, 13% of their mean size (0.13 eV without RPBE)"}, "clean": {"r²SCAN+rVV10": 1.35, "optB88-vdW": 1.1, "RPBE": 1.12}}, "reaction_energy_eV": {"clean": {"rev-vdW-DF2": -1.52, "r²SCAN+rVV10": -1.8, "optB88-vdW": -1.42, "RPBE": -1.37}}, "rise_of_the_top_from_the_clean_face_eV": {"r²SCAN+rVV10": 0.83, "optB88-vdW": 0.54, "RPBE": 1.36, "signs": "agree"}, "entrance": "PET-MAD pressed the molecule through the layer onto the slab and lifted it off in several ways, and DFT relaxed only the highest point of the lowest one or two, with the height of its centre held and springs that keep its bonds from stretching far, which can raise it. A point whose layer then moved by over 0.8 Å is passed over, so the easiest way in may be lower. It lay 3.0 Å from the slab, and at -0.43 eV against the free molecule in rev-vdW-DF2. So no clear barrier over the gas was seen, but the potential may hide one further in. In rev-vdW-DF2 it takes 0.6 eV/Å to hold it there, so it's on a steep slope, and the top lies elsewhere. The layer moved by up to 0.4 Å in that relaxation, so a point further in may lie higher.", "rates": {"about": "By transition-state theory, at kT/h over the highest in free energy of the top and the two sides, with no tunnelling, diffusion or count of equivalent paths. Where two fragments meet, a constant is per site, and is to be multiplied by both coverages. The adsorbate's atoms vibrate harmonically on a rigid slab, with imaginary modes and those under 50 cm⁻¹ raised to that, which understates the entropy of what is loosely bound. They leave out the layer's own vibrations and the entropy of its arrangements.", "°C": [200, 300, 400], "forward": {"rev-vdW-DF2_zero_point_change_to_the_top_eV": 0.0, "rev-vdW-DF2_prefactor_over_the_top_at_300_°C_per_s": "2.7e+12", "log10_rate_constant_per_s": {"rev-vdW-DF2": [9.4, 10.0, 10.3], "r²SCAN+rVV10": [8.9, 9.6, 10.0], "optB88-vdW": [9.7, 10.2, 10.5], "RPBE": [9.8, 10.2, 10.6], "range": [0.9, 0.6, 0.6], "range_without_RPBE": [0.8, 0.6, 0.5]}}, "backward": {"rev-vdW-DF2_zero_point_change_to_the_top_eV": -0.01, "rev-vdW-DF2_prefactor_over_the_top_at_300_°C_per_s": "2.0e+12", "log10_rate_constant_per_s": {"rev-vdW-DF2": [-0.7, 1.6, 3.2], "r²SCAN+rVV10": [-1.7, 0.7, 2.5], "optB88-vdW": [-0.3, 1.9, 3.4], "RPBE": [0.0, 2.2, 3.7], "range": [1.7, 1.5, 1.2], "range_without_RPBE": [1.4, 1.2, 0.9]}}, "from_the_gas": {"about": "Of an ideal gas that is trapped at every collision, and then either leaves or takes this step, on 15 sites a nm². It assumes a free way to where the path begins, which may be a ready hole in the layer, so the real chance may be orders of magnitude lower.", "collisions_per_site_and_s_at_10_Pa": [4000.0, 3600.0, 3300.0], "log10_chance_per_collision_if_the_way_in_is_free": {"rev-vdW-DF2": [0.0, 0.0, 0.0], "r²SCAN+rVV10": [0.0, 0.0, 0.0], "optB88-vdW": [0.0, 0.0, 0.0], "RPBE": [-6.2, -6.0, -5.9], "range": [6.2, 6.0, 5.9], "range_without_RPBE": [0.0, 0.0, 0.0]}}}, "in_rev-vdW-DF2": {"apart": {"SiHI3*": "I to 1 Ni; Si to 2 Ni; H to 1 Ni; I to 2 Ni", "I*": "I to 2 Ni", "SiHI2*": "I to 2 Ni; Si to 2 Ni; I to 1 Ni"}, "along_the_path": {"before": {"eV_against_the_top_on_the_structures_mesh": -0.26, "parting_Si2–I4_Å": 3.13, "bonded": "I to 1 Ni; Si to 2 Ni; H to 1 Ni; I to 2 Ni"}, "top": {"eV_against_the_top_on_the_structures_mesh": 0.0, "parting_Si2–I4_Å": 3.64, "bonded": "I to 1 Ni; Si to 2 Ni; H to 1 Ni; I to 1 Ni and 1 Si"}, "after": {"eV_against_the_top_on_the_structures_mesh": -0.35, "parting_Si2–I4_Å": 4.62, "bonded": "I to 2 Ni; Si to 2 Ni; H to 1 Ni; I to 1 Ni and 1 Si"}}, "at_the_top": {"bonds_to_the_slab_Å": {"I1–Ni(s)": [2.56], "Si2–Ni(s)": [2.26, 2.29], "H3–Ni(s)": [1.59], "I4–Ni(s)": [2.5], "I4–Si(s)": [2.98]}, "own_bonds_Å": {"I1–Si2": 2.63, "Si2–H3": 1.69, "Si2–I5": 2.48}, "bader_charge_e": -0.04, "bader_charges_e": {"I1": -0.21, "Si2": 1.18, "H3": -0.43, "I4": -0.2, "I5": -0.38}, "work_function_eV": {"the_layer_alone": 5.45, "with_it": 5.18}, "wavenumbers_cm-1": "38i 30 44 52 67 75 104 110 123 211 258 400 450 1053 1591", "to_the_nearest_spectators_Å": ["I1–F(l) 3.22", "I5–F(l) 3.33", "I4–F(l) 3.40"], "structure_Å": "I1 0.00 0.00 1.98; Si2 -2.34 1.14 1.57; H3 -1.63 2.58 1.05; I4 -2.96 -2.44 1.84; I5 -2.83 1.88 3.88; Ni(s) 0.54 -0.33 -0.50; Ni(s) -2.14 2.25 -0.42; Ni(s) -3.75 0.31 0.02; Si(s) -2.77 -3.81 -0.80; Ni(s) -1.31 -2.14 -0.01; F(l) 2.10 -2.35 2.64; F(l) -5.91 1.47 2.70; F(l) -0.16 -4.14 2.74"}}, "notes": ["On the clean face, the Si–I distance is already 3.41 Å in the minimum before the saddle, which is past what counts as a bond. ", "Where a top lies below the reactants or the products, the barrier is only the rise to the higher of those."], "doubts": ["Some of these results are doubtful; see the notes after them."], "notes_on_the_results": {"doubts": ["In rev-vdW-DF2 1 of 6 starts of SiHI3* didn't stay as they were. The lowest of those became SiI3* + H*, 0.22 eV above the given state, which may be short-lived.", "In rev-vdW-DF2 1 of 2 starts of SiHI3* on the clean face didn't stay as they were. The lowest of those became SiI3* + H*, 0.24 eV below the given state, which may be short-lived.", "On PET-MAD 43 of 112 starts of SiHI3* on the clean face broke up, so it may split as it lands. Its state is only the lowest that stayed whole.", "In rev-vdW-DF2 1 of 6 starts of SiHI2* on the clean face didn't stay as they were. The lowest of those became SiHI* + I*, 0.05 eV below the given state, which may be short-lived."]}, "run_times": ["a search for a fragment's layers with the learned potential PET-MAD (120 atoms): 4,139 s on 16 vCPUs (AMD EPYC).", "anneals by molecular dynamics, and relaxations with a learned potential, and not DFT (84 atoms): 119 s on one shared H100.", "relaxations with a learned potential, and not DFT (84 atoms): 1 s on one shared H100.", "rev-vdW-DF2 relaxation of a slab in our DFT code, 5 runs (84 atoms): 105 to 197 s each on 16 vCPUs (AMD EPYC).", "rev-vdW-DF2 single point on a slab in our DFT code, with a search for lower electronic states, 4 runs (84 to 89 atoms): 224 to 655 s each on 16 vCPUs (AMD EPYC, Intel Xeon).", "a search for a fragment's poses with the learned potential PET-MAD (77 atoms): 835 s on 16 vCPUs (AMD EPYC).", "a search for a step's saddles with the learned potential PET-MAD, 3 runs (77 to 89 atoms): 872 to 1,164 s each on 16 vCPUs (AMD EPYC, Intel Xeon).", "a search for a fragment's poses among spectators with the learned potential PET-MAD (89 atoms): 831 s on 16 vCPUs (AMD EPYC).", "rev-vdW-DF2 search for a saddle and its ends in our DFT code, with the learned potential PET-MAD choosing the steps, 3 runs (89 atoms): 266 to 1,455 s each on 16 vCPUs (AMD EPYC, Intel Xeon).", "r²SCAN+rVV10 single point on a slab in our DFT code, with a search for lower electronic states, 2 runs (84 to 89 atoms): 157 to 311 s each on 16 vCPUs (AMD EPYC, Intel Xeon).", "optB88-vdW single point on a slab in our DFT code, with a search for lower electronic states, 2 runs (84 to 89 atoms): 73 to 151 s each on 16 vCPUs (Intel Xeon).", "RPBE single point on a slab in our DFT code, with a search for lower electronic states, 2 runs (84 to 89 atoms): 37 to 68 s each on 16 vCPUs (AMD EPYC, Intel Xeon).", "rev-vdW-DF2 force constants of an adsorbate by finite differences in our DFT code (89 atoms): 1,470 s on 16 vCPUs (Intel Xeon)."]}